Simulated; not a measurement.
{"formula": "SrHgCd", "space_group": "P-6m2", "property": "orbital make-up of the electronic states", "method": {"name": "r²SCAN, with Löwdin's projections of the states", "program": "our DFT code", "known_error": "In our tests on 61 crystals, our DFT code and VASP agreed within 0.05 eV on a centre and 1 point on a share nine times in ten, but another choice of orbitals often changes a share by 10 to 60% of itself, and typically moves a centre by 0.1 eV, or by 0.3 for an early metal's d and 0.7 for a metal's p."}, "notes": ["Our DFT code projects the states on free atoms' orbitals, made orthogonal by Löwdin's method, and our own script averages over energy, so counts and shares are approximate.", "A shell's centre is the mean energy of the middle 80% of its filled states, over all its element's atoms, and its marks are the means around their 10% and 90% points. Its count includes its share of the bonds, so a formally empty shell has one too.", "In our tests against measurement (in arXiv:1505.05245 and arXiv:2007.11150), r²SCAN put the d states of Zn and Cd 1.6 to 3.2 eV too high.", "Energies are from the Fermi level, and states are counted down to −17 eV. A shell may have gaps between its marks, so its centre is a mean and needn't be a level. Weight in a distant band can pull a mark far out, and the centre too.", "Densities of states are of both spins, and are converged to about 5%, except beside narrow peaks and in dips. Those at the Fermi level are averaged over about 0.1 eV, so beside a steep edge they take in its tail.", "The empty d shell of Sr is projected on for the shares, and not for the counts.", "The d shell of Sr is wide enough to take in part of the neighbours' states, so its weight at the Fermi level can be too high.", "These states are calculated without spin–orbit coupling, which would split Hg 5d."], "caution": "Some of these results are doubtful; see the notes after them.", "structure": {"cell": {"a": 5.01, "c": 4.002}, "sites": [["Sr", "1a", 0, 0, 0], ["Hg", "1d", "1/3", "2/3", 0.5], ["Cd", "1f", "2/3", "1/3", 0.5]], "relaxed_in": "r²SCAN", "starting_structure": "a calculated one from the Alexandria database"}, "values": {"filled_shells": {"Hg 5d": {"electrons_per_atom": 10.0, "centre_eV": -7.49, "lower_mark_eV": -8.0, "upper_mark_eV": -7.3}, "Cd 4d": {"electrons_per_atom": 10.0, "centre_eV": -9.17, "lower_mark_eV": -9.3, "upper_mark_eV": -8.6}}, "states_at_the_fermi_level_per_eV_per_atom": 0.62, "mean_states_per_eV_per_atom_in_ranges_from_the_fermi_level": {"−1.5 to 0 eV": 0.47, "−0.3 to 0 eV": 0.66, "0 to 0.3 eV": 0.59, "0 to 1.5 eV": 0.49}, "shares_at_the_fermi_level_percent": {"Sr 4d": 46, "Hg 5d": 1, "the rest": 53}, "states_at_the_fermi_level_per_eV_per_atom_of_its_element": {"Sr 4d": 0.86, "Hg 5d": 0.011, "Cd 4d": 0.005}}, "ground_state": {"method": "r²SCAN", "program": "our DFT code", "energy_above_hull_meV_per_atom": 8, "magnetic_order": "none"}, "notes_on_the_results": {"notes": ["Within 1.5 eV of the Fermi level the density of states, per eV and atom and averaged over about 0.1 eV, is highest (0.71) at −0.25 eV. Within 1.5 eV of the Fermi level it is lowest (0.22) at the lower end of that range.", "The rest of the states lies in shells that aren't named, such as most elements' outer s, or in no orbital, as between the atoms. At the Fermi level it is so large that the named shells are a poor description. Most metals' empty p shells aren't projected on, so their neighbours' counts and shares take in part of that weight.", "The remaining notes are on the crystal's structure and ground state.", "The crystal lies 8 meV per atom above another structure of this formula, one built by analogy with a form of SrAuCd, in space group Pnma."]}, "run_times": {"this_property": ["Our DFT code, r²SCAN single point with density of states, 2 runs (3 atoms, 576 k-points, 3,600-point k-mesh for the density of states): 33 to 36 s each on 4 vCPUs (Intel Xeon).", "Of these, the runs added for the analysis of the shells (methods run: r²SCAN) used 2.4 vCPU-minutes.", "Of these, the runs added for the analysis of the Fermi level (methods run: r²SCAN) used 2.2 vCPU-minutes.", "A calculation may also rest on runs that weren't added for it."]}}